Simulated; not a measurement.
{"formula": "UO2", "space_group": "Fm-3m", "property": "band gap", "method": {"name": "HSE06, without phonons or spin–orbit coupling", "program": "dft", "known_error": "In our tests on four magnetic dioxides of actinides, HSE06 missed the measured gap by 0.3 eV on average."}, "notes": ["Whether the gap is direct is judged in the zone of the magnetic cell, which is twice as large as the crystal's primitive cell and folds its bands.", "Spin–orbit coupling, which is left out, splits a partly filled f shell, and may change this gap markedly.", "The remaining notes are on the crystal's structure and ground state.", "A real form can lie above another if it is made at high pressure or temperature. DFT can also misrank two forms, as r²SCAN puts rutile above anatase, and hcp Co above bcc.", "The ground state's moments on uranium are the spins alone, without the orbital moments that spin–orbit coupling brings. The real moments on uranium, and their order, may be quite different, or they may vanish.", "An order of f orbitals can distort a crystal far more here than it really does.", "r²SCAN+U can choose the wrong magnetic order, or give one to a crystal that really has none."], "caution": "The crystal's structure or ground state is in some doubt; see the notes after the results.", "values": {"band_gap_eV": 2.47, "gap_type": "direct", "least_direct_gap_eV": 2.47, "band_gap_with_spin_orbit_eV": null, "sizes_of_the_largest_moments_within_atomic_spheres_μB": {"U": 1.72}}, "measured": ["The measured band gap is 2.1 eV, as the energy of the lowest critical point, at an unstated temperature, by spectroscopic ellipsometry, on a single crystal, taken here to be of the form with space group Fm-3m (Mock et al., Applied Physics Letters, 2019).", "A measured gap includes the effects of vibrations and of spin–orbit coupling, which usually narrow it, and an optical one is lower again by the exciton's binding. Where the gap is indirect, a value that isn't said to be direct or indirect may be the lowest direct gap.", "Measured: band gap 2.1 eV.", "Measured: band gap 1.87 eV (approximate value).", "Measured: optical gap 2.0 eV (fluorite, approximate value).", "Measured: ordered moment 1.74 μB (for U).", "Measured: ordered moment 1.74 μB (fluorite, for U)."], "structure": {"cell": {"a": 5.486}, "sites": [["U", "4a", 0, 0, 0], ["O", "8c", 0.25, 0.25, 0.25]], "relaxed_in": "r²SCAN+U (U = 1 eV on uranium)", "starting_structure": "a measured one from the Crystallography Open Database"}, "ground_state": {"method": "r²SCAN+U", "program": "dft", "energy_above_hull_meV_per_atom": 14, "band_gap_eV": 1.21, "band_gap_with_spin_orbit_eV": 1.13, "magnetic_order": "antiferromagnetic"}, "notes_on_the_results": {"notes": ["HSE06 with spin–orbit coupling isn't set up here for magnets. The change that the coupling makes in r²SCAN+U would leave a gap of 2.39 eV, but what it does to this partly filled shell there needn't hold in HSE06.", "The remaining notes are on the crystal's structure and ground state.", "The crystal lies 14 meV per atom above another structure of this formula, one from our own calculations in space group Cmce.", "An order of the f orbitals strains the crystal by up to 2.7% and shifts atoms by up to 0.01 Å, which is averaged out in the structure that is given."]}, "run_times": {"this_property": ["HSE06 single point with band energies, 2 runs (6 atoms, 100 k-points, bands at 5 k-points, spin-polarised): 1.8 to 2.3 min each on 16 vCPUs.", "PBEsol+U single point, 2 runs (6 atoms, 32 k-points, spin-polarised): 2 to 5 s each on 4 vCPUs (AMD EPYC).", "PBEsol+U search for the lowest filling of the orbitals (6 atoms, 32 k-points, spin-polarised, light settings): 10 s on 4 vCPUs (AMD EPYC).", "Together these used 66 vCPU-minutes."]}}